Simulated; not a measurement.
{"formula": "MgSO4·5H2O", "space_group": "P-1", "property": "quasiparticle band gap", "method": {"name": "G₀W₀ from r²SCAN, without phonons or spin–orbit coupling", "program": "dft", "known_error": "In our tests on 11 crystals to which it gave over 7 eV, G₀W₀ from r²SCAN missed the measured band gap by 0.45 eV on average and by up to 0.9, and was too wide in all five oxides and too narrow in three of four fluorides."}, "notes": ["Excitons absorb light below this gap: by some tens of meV in a covalent semiconductor, by up to several tenths of an eV in an oxide, and by 1 to 4 eV where molecular ions or separate groups, such as NO₂⁻ or VO₄³⁻, hold them.", "The DFT code gives the quasiparticle levels, and our own scripts extrapolate them in plane waves and k-points and interpolate them onto a denser mesh of k-points.", "Coordinates of k are in the reciprocal axes of the conventional cell."], "caution": "The crystal's structure or ground state is in some doubt; see the notes after the results.", "values": {"band_gap_eV": 9.41, "gap_type": "indirect, but nearly direct", "valence_top_at": "zone-boundary point k = (0.5, 0.5, 0)", "conduction_bottom_at": "Γ", "least_direct_gap_eV": 9.48, "least_direct_gap_at": "Γ", "numerical_error_eV": 0.1, "quasiparticle_weight_at_valence_top": 0.82, "quasiparticle_weight_at_conduction_bottom": 0.88, "gap_between_the_same_states_in_r²SCAN_eV": 6.16, "gap_between_the_same_states_with_bare_exchange_eV": 16.0}, "structure": {"cell": {"a": 6.019, "b": 6.198, "c": 10.291, "alpha": 75.87, "beta": 81.72, "gamma": 70.39}, "sites": [["Mg", "1a", 0, 0, 0], ["Mg", "1g", 0, 0.5, 0.5], ["H", "2i", 0.097, 0.32, 0.1013], ["H", "2i", 0.1208, 0.1528, 0.708], ["H", "2i", 0.179, 0.6276, 0.8784], ["H", "2i", 0.2205, 0.7988, 0.51], ["H", "2i", 0.2647, 0.6067, 0.6446], ["H", "2i", 0.275, 0.1235, 0.3645], ["H", "2i", 0.2583, 0.9388, 0.2911], ["H", "2i", 0.3607, 0.1472, 0.6264], ["H", "2i", 0.3649, 0.1683, 0.8716], ["H", "2i", 0.4453, 0.8915, 0.8905], ["S", "2i", 0.344, 0.5342, 0.2103], ["O", "2i", 0.0321, 0.7381, 0.9069], ["O", "2i", 0.1535, 0.6884, 0.5751], ["O", "2i", 0.1743, 0.7723, 0.1686], ["O", "2i", 0.1896, 0.1931, 0.6179], ["O", "2i", 0.2751, 0.4346, 0.3503], ["O", "2i", 0.3123, 0.0302, 0.9029], ["O", "2i", 0.3327, 0.9568, 0.3639], ["O", "2i", 0.3454, 0.381, 0.1208], ["O", "2i", 0.4166, 0.4437, 0.7946]], "relaxed_in": "r²SCAN+rVV10", "starting_structure": "a measured one from the Crystallography Open Database"}, "ground_state": {"method": "r²SCAN+rVV10", "program": "dft", "energy_above_hull_meV_per_atom": 0, "band_gap_eV": 6.07, "magnetic_order": "none"}, "notes_on_the_results": {"notes": ["G₀W₀ starts from r²SCAN without rVV10, whose gap on this structure is 6.16 eV.", "On 18 k-points, with the screening and the empty bands cut off at 100 eV, G₀W₀'s gap is an unconverged 8.74 eV. Extrapolating the mesh, from 8 and 18 points, changes that by −0.02 eV. Extrapolating the basis, by runs with harder PAW files and cutoffs of up to 260 eV on a coarser mesh, and by a remainder that is fitted to higher cutoffs in small cells, changes it by +0.68 eV. The numerical error is about ±0.10 eV, mostly from the basis.", "Leaving out phonons usually makes so wide a gap wider than the real one, but G₀W₀ itself can fall short here, and the two errors then partly cancel: against measured gaps with the phonons' narrowing removed, G₀W₀ from r²SCAN was 0.3 eV too narrow in MgO and 0.9 in LiF.", "The remaining notes are on the crystal's structure and ground state.", "Learned potentials relaxed some other structures of this formula and put them higher, and DFT didn't calculate them, so one may still be lower."]}, "run_times": {"this_property": ["G₀W₀@r²SCAN quasiparticle energies with their ground state, 3 runs (42 atoms): from 27 s (4 k-points, 1,764 bands, 165 eV screening cutoff) to 74 s (18 k-points, 875 bands, 100 eV screening cutoff) on 16 vCPUs, summing to 2.3 min.", "G₀W₀@r²SCAN quasiparticle energies with their ground state, 2 runs (42 atoms, 4 k-points): 40 s (875 bands, 100 eV screening cutoff) and 94 s (935 bands, 105 eV screening cutoff) on 4 vCPUs (Intel Xeon).", "G₀W₀@r²SCAN quasiparticle energies with their ground state (42 atoms, 4 k-points, 3,411 bands, 260 eV screening cutoff): 82 s on 60 vCPUs (Intel Xeon).", "r²SCAN+rVV10 single point with band energies (42 atoms, 32 k-points, bands at 11 k-points): 8 s on 16 vCPUs (AMD EPYC).", "Together these used 2.2 vCPU-hours."]}}